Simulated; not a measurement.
{"formula": "CuAlSeS", "space_group": "I2_12_12_1", "property": "point defect", "of": {"defect": "N on S's site"}, "method": {"name": "r²SCAN supercell at one k-point, searched from several starting structures in PBEsol, corrected for its size, and set against HSE06's band edges", "program": "VASP 6.6.1, with our DFT code for the band edges and the permittivity, and pydefect 0.10.1 for the correction", "known_error": "Twenty-four acceptors' levels were 0.26 eV from measured ones on average, and mostly too deep, and localised holes were up to 0.8 eV too deep; formation energies were 0.5 eV off for Schottky and Frenkel pairs, nearly all in halides, and a like calculation of neutral oxygen vacancies was 0.8 eV off."}, "notes": ["Charges from +1 to −1 were calculated, in a supercell of 48 atoms whose images lie 10.2 Å apart. There, at one mean-value k-point, away from Γ, VASP relaxed ten defect structures with PBEsol, and then, with r²SCAN, the best at each charge that the defect held. A relaxation stops, often at its first step in the second functional, once it is predicted to gain under 4 meV more in the first or 8 meV in the second, and that gain is counted. One that runs out of steps may have up to 50 meV left. The size correction (after Kumagai and Oba) uses a static permittivity of 8.3 to 8.6 by axis.", "N₂ is taken as no richer than at 1000 K and 1 bar, and all else is at 0 K.", "The remaining notes are on the crystal's structure and ground state.", "r²SCAN puts Cu's and Ag's filled d levels too high, so such a compound's gap is typically 0.6 to 1.1 eV too narrow, and can close."], "caution": "Some of these results are doubtful; see the notes after them.", "structure": {"cell": {"a": 5.447, "b": 5.436, "c": 10.765}, "sites": [["Cu", "4c", 0, 0.25, 0.1395], ["Al", "4c", 0, 0.25, 0.6297], ["Se", "4b", 0.25, 0.4978, 0], ["S", "4a", 0.2614, 0, 0.25]], "relaxed_in": "r²SCAN", "starting_structure": "a calculated one from the Materials Project"}, "values": {"host_band_gap_eV": 2.62, "stable_charges": [0, -1], "further_charges_may_be_stable": true, "transition_levels": [{"charges": "0/-1", "above_valence_band_eV": 0.7, "below_conduction_band_eV": 1.92, "kind": "hole localised at the defect"}], "formation_energy_with_fermi_level_at_valence_band_top_eV": {"0": 2.04, "-1": 2.74}, "formation_energy_with_fermi_level_in_mid_gap_eV": 1.43, "growth_for_these_energies": {"favours_the_defect": "most", "chemical_potentials_from_elements_at_0_K_eV": {"N": -1.03, "S": -0.78}, "in_equilibrium_with": ["the phases into which the crystal would decompose, in its place", "N₂ gas at 1000 K and 1 bar", "solid CuAlS₂ from the Materials Project", "solid CuAlSe₂ from the Materials Project", "solid AlN from the Materials Project", "solid Cu₃Se₂ from the Materials Project"]}, "unpaired_electrons": {"0": 1, "-1": 0}, "capture_of_a_carrier": {"charge_before": 0, "captures": "electron", "zero_phonon_line_eV": 1.92, "relaxation_energy_eV": 0.15, "mean_phonon_energy_meV": null, "huang_rhys_factor": null, "classical_barrier_to_nonradiative_capture_eV": null, "emission_peak_if_radiative_eV": 1.78, "emission_width_at_300_K_eV": 0.2}}, "ground_state": {"method": "r²SCAN", "program": "our DFT code", "energy_above_hull_meV_per_atom": 9, "magnetic_order": "none"}, "notes_on_the_results": {"notes": ["Aligned by the mean electrostatic potential, HSE06's valence-band top lies 0.76 eV below r²SCAN's, and its conduction-band bottom 0.03 eV above r²SCAN's, whose gap is 1.83 eV with the supercell's settings. Unless it is said below, a deep level stays put while those edges move, so its depth changes by that edge's shift.", "At the level (0/−1) the hole is localised on and around one Cu (one with 1 N, 1 S and 2 Se neighbours). Its energy is taken from the orbital that it empties, in the distorted cell with that orbital filled, since r²SCAN would spread it out, and moves with the valence-band top from r²SCAN to HSE06. It isn't known whether the defect can turn positive, since no starting structure put a second hole into the first one's distortion.", "At a charge of −1, it has 2 Al at 1.82 Å and 2 Cu at 2.00 Å, where S had 2 Al at 2.28 Å and 2 Cu at 2.30 Å. At a charge of 0 the defect has the localised hole. 35% of its orbital is on one Cu, with 34% on another Cu and 8% on one N nearby. The first Cu's bond to N, of 2.00 Å, shortens by 0.03 Å, its bond to S, of 2.41 Å, lengthens by 0.06 Å, and its 2 bonds to Se, of 2.56 to 2.62 Å, change by between −0.05 and +0.03 Å.", "These energies put the crystal 9 meV per atom above its competing phases of other formulas, which is within the functional's error, so it is taken as level with them, which narrows the chemical potentials' range or fixes them.", "At a charge of 0 the defect can capture an electron from the conduction-band bottom, which frees 1.92 eV. The atoms then move, by 1.5 amu^½ Å in mass-weighted distance, and give 0.15 eV to phonons, so the emission peaks at 1.78 eV. Of that relaxation, 0.07 eV is the correction for the cell's size, mostly for the ions' polarisation beyond it. The motion and its forces are only those within the cell. They relax too little within the cell for the phonons' energy to be told from noise, but by a classical estimate the band is 0.20 eV wide at half its height at 300 K. As it came, that energy is 54 meV, for a Huang–Rhys factor of 2.7, which is only for information. The two states' parabolas cross 5.4 eV up, which is the classical barrier to capture without light. Any error in HSE06's gap passes into these energies. With so little relaxation the barrier can't be told from noise either. In our tests in GaN, this method's emission peaks were 0.15 to 0.9 eV too low.", "With the Fermi level at the valence-band top, the formation energy is 3.82 eV at a charge of +1. By these runs that charge is never stable, and in a larger cell the defect may not keep it.", "Only the nearest neighbours are listed, so longer bonds may be left out. HSE06 often makes so wide a gap too narrow, by a few tenths of an eV or, in the widest, by over 2 eV, so levels may lie further from one edge or both than is given, and one just inside the true gap may be missed. The edges' error also passes into the formation energies of charged states, and of those with a shallow or localised carrier."]}, "run_times": {"this_property": ["Our DFT code, r²SCAN single point (8 atoms, 72 k-points): 6 s on 4 vCPUs (AMD EPYC 9R45).", "Our DFT code, HSE06 single point with band energies (8 atoms, 75 k-points, bands at 3 k-points): 55 s on 16 vCPUs (AMD EPYC).", "Our DFT code, r²SCAN single point with band energies (8 atoms, 128 k-points, bands at 4 k-points): 11 s on 4 vCPUs (AMD EPYC).", "Our DFT code, r²SCAN DFPT Γ-point phonons, permittivity and Born charges with their ground state (8 atoms, 96 k-points, further k-points of its own for the field's response): 32 s on 16 vCPUs (AMD EPYC).", "pydefect, finite-size charge corrections, 14 runs: 2 to 3 s each on 4 vCPUs (AMD EPYC), summing to 29 s.", "Its runs, timed or not, include those on the perfect crystal, and any on an element, but not those behind its hull of competing phases."]}}